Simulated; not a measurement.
{"material": "amorphous SiO₂/largely crystalline HfO₂ with an oxide layer of 75% Mg and 25% Ta", "family": "dipole layers between amorphous silica and largely crystalline hafnia", "design": {"dopant": "Mg", "codopant": "Ta", "share": 25}, "added_cations_1e14_per_cm2": {"Mg": 5.44, "Ta": 1.81}, "method": "Learned potentials made this structure. NEP89 quenched the two films, and PET-MAD relaxed them, and then, with every mass set to 25 u, melted the middle of the stack at 5000 K, held it at 3200 K for 4.5 ps, cooled it to 1400 K in 9 ps and then to 100 K, and relaxed it. r²SCAN at 500 eV (PAW, Γ point, dipole correction) then relaxed it for up to 12 steps, towards 0.12 eV/Å. Atoms tagged 0 stayed where the potentials put them, and those tagged 2 moved as one body. The undoped stacks' and crystalline oxides' values were calculated beforehand in the DFT code, with the same PAW files. A threshold shift is the vacuum step of a blank, which is the same stack with a layer of HfO₂, less this stack's.", "check_against_measurements": "This method missed its check: for six elements, differences between mean shifts were 0.32 V off, where 0.25 was allowed and predicting no change gives 0.44. That supports a large change's direction, and not its size. The other quantities are unchecked.", "limits": "There is no silicon channel, gate metal or fixed charge, and the layer was put at the interface by hand. The potentials have no explicit long-range electrostatics. PET-MAD's energies favour large dipoles more than r²SCAN's do, so it probably exaggerates differences between layers. The slab's free faces can set its gap. The melt's height is fixed by an assumed volume for each oxide, which the added thickness mostly repeats.", "note": "This is one small glass. Its step scatters from glass to glass by 0.6 to 1.2 V, depending on the layer, so only the mean of many is a prediction. A state's shares are as the DFT code divides it among the atoms, and another division would give other shares.", "zero_of_the_shifts": "The blank only adds HfO₂ to HfO₂, which should shift nothing, yet its vacuum step lies 0.26 ± 0.05 V from that of the stack with no layer, for an unknown cause. So the zero of these shifts is unsure by about that much, and those from the blank were mostly more negative than the measured ones.", "threshold_shift_of_all_cells_V": {"mean": -0.267, "standard_error": 0.081, "cells": 128, "mean_from_the_stack_with_no_layer": -0.003}, "r2SCAN": {"vacuum_step_hafnia_less_silica_eV": -0.219, "slab_gap_eV": 3.611, "highest_filled_state_shares": {"Si": 0.0, "O": 0.94, "Hf": 0.06, "Mg": 0.0, "Ta": 0.0}, "lowest_empty_state_shares": {"Si": 0.1, "O": 0.58, "Hf": 0.05, "Mg": 0.07, "Ta": 0.21}, "threshold_shift_V": -1.863, "largest_force_left_eV_per_angstrom": 0.068, "dopants": {"Mg": {"effective_coordination_number": 4.17, "oxygen_bond_angstrom": 2.017, "share_of_its_oxygens_on_Si": 0.71, "share_of_its_oxygens_on_Hf": 0.58}, "Ta": {"effective_coordination_number": 4.6, "oxygen_bond_angstrom": 1.896, "share_of_its_oxygens_on_Si": 0.3, "share_of_its_oxygens_on_Hf": 0.6}}, "Si_O_Si_bridges": 35, "oxygens_on_one_Si": 26, "O_O_bonds": 0}, "structure_from_the_learned_potentials": {"cell_angstrom": [10.5, 10.5, 29.0], "elements": "Si Si Si O O Si O Si O O O O O Si O Si O Si O O O Si O O Si O O O O O Si Si Si O Si Si O Si O O O O Si O Si O O O O O Si Si O O O Si Si O O O Si O O Si O O O O O O O O Hf O O O Hf O O O O O O O O O O O Hf Hf O O O O Hf O Hf Hf Hf Hf Hf O O O O Hf O Hf O Hf Hf O O O O Hf O O Hf O Hf Hf Hf O O Hf Hf O Hf Hf O O O O Hf O O O O O O O O O O O O O O O Mg Mg Mg Mg O O O Ta Mg Ta Mg O O", "tags": "1000001001111010101000100000111111001100000110100011111111101111011010001222122122122221111112211121212112121222112111222112211122122121112212211111111111111111111", "positions_angstrom": [[5.376, 2.995, 13.024], [4.351, 6.326, 9.075], [2.448, 8.462, 8.226], [2.838, 4.144, 6.386], [7.627, 9.33, 5.528], [5.653, 1.527, 7.976], [5.127, 0.806, 9.273], [7.677, 0.293, 6.223], [6.146, 0.677, 6.656], [1.107, 3.995, 14.839], [3.324, 7.064, 14.24], [2.462, 4.654, 10.208], [6.785, 3.756, 13.314], [7.079, 5.138, 6.329], [4.404, 3.149, 14.384], [1.261, 4.443, 6.636], [9.446, 4.775, 13.111], [0.442, 7.311, 6.577], [4.712, 9.371, 10.94], [1.574, 8.473, 6.843], [0.241, 3.421, 5.835], [9.214, 2.897, 6.151], [8.093, 6.959, 13.313], [8.537, 1.519, 5.492], [8.112, 7.9, 6.159], [5.745, 7.101, 8.917], [7.882, 7.853, 7.78], [10.353, 6.924, 8.028], [0.149, 3.723, 10.87], [9.533, 8.688, 10.047], [0.066, 7.588, 9.493], [9.494, 10.151, 10.85], [5.01, 7.324, 14.394], [0.142, 6.171, 10.359], [7.291, 6.694, 8.769], [4.309, 4.074, 7.065], [4.81, 0.1, 15.016], [5.918, 9.633, 15.768], [3.362, 9.729, 8.574], [4.557, 2.524, 7.377], [8.149, 4.062, 5.767], [8.451, 0.153, 7.641], [8.473, 1.536, 8.509], [8.643, 9.836, 12.19], [4.012, 10.388, 9.931], [7.405, 5.312, 7.92], [1.502, 8.304, 9.532], [3.285, 7.091, 8.141], [7.002, 2.208, 8.579], [9.685, 7.836, 5.724], [7.999, 2.309, 16.203], [1.682, 3.476, 16.244], [7.691, 6.639, 10.326], [4.626, 3.979, 11.871], [1.869, 9.15, 15.504], [9.567, 10.299, 16.779], [1.833, 0.638, 11.878], [8.986, 0.921, 9.952], [8.65, 3.678, 15.572], [4.376, 4.826, 8.499], [3.442, 4.942, 11.447], [4.2, 6.311, 10.748], [1.444, 1.959, 12.692], [0.886, 4.677, 9.845], [0.984, 4.418, 8.256], [2.893, 0.814, 10.673], [0.512, 10.436, 11.301], [9.368, 2.627, 7.749], [6.56, 1.975, 15.655], [7.318, 6.586, 5.594], [1.026, 5.926, 5.998], [5.529, 4.662, 6.139], [3.677, 10.163, 19.222], [3.79, 6.457, 21.685], [6.277, 1.21, 23.444], [3.79, 9.956, 21.687], [6.487, 2.728, 19.303], [6.319, 6.457, 21.488], [1.072, 6.453, 21.509], [2.132, 8.858, 18.896], [6.276, 4.708, 23.442], [3.477, 1.203, 23.505], [3.931, 0.346, 17.41], [8.716, 8.204, 23.508], [1.031, 4.703, 23.465], [6.277, 8.213, 23.438], [9.046, 2.95, 21.693], [8.022, 2.806, 17.759], [6.949, 9.775, 19.211], [8.729, 8.744, 13.869], [8.151, 6.041, 16.244], [2.835, 3.422, 19.04], [6.416, 9.961, 17.275], [6.318, 9.964, 21.484], [2.328, 6.454, 23.088], [7.686, 4.893, 19.025], [0.924, 6.551, 19.368], [9.043, 4.708, 17.505], [10.164, 1.201, 21.988], [0.507, 10.017, 19.33], [7.569, 9.955, 23.072], [2.752, 6.098, 18.84], [1.073, 9.955, 21.507], [7.149, 9.544, 14.708], [2.972, 4.529, 16.464], [2.328, 2.952, 23.088], [7.608, 7.828, 18.897], [10.161, 4.701, 21.99], [7.516, 1.111, 19.589], [7.569, 6.454, 23.075], [2.328, 9.954, 23.089], [9.046, 9.952, 21.691], [10.332, 8.172, 19.941], [2.107, 0.915, 19.466], [6.321, 2.953, 21.485], [1.052, 2.773, 19.414], [2.442, 2.057, 16.084], [5.014, 1.143, 19.853], [7.569, 2.951, 23.074], [3.476, 8.204, 23.504], [4.908, 4.706, 21.969], [0.696, 3.811, 12.899], [6.367, 6.382, 19.318], [1.074, 2.948, 21.506], [3.792, 2.955, 21.689], [7.732, 5.148, 14.364], [4.614, 1.915, 16.092], [0.512, 3.494, 17.405], [4.907, 8.208, 21.966], [4.909, 1.206, 21.968], [5.159, 3.058, 17.708], [1.032, 8.205, 23.465], [8.715, 4.701, 23.506], [10.218, 6.379, 17.793], [10.162, 8.204, 21.99], [0.099, 4.665, 19.814], [10.202, 1.313, 19.914], [8.992, 9.763, 18.208], [1.033, 1.206, 23.465], [8.719, 1.2, 23.507], [9.491, 8.967, 15.823], [9.046, 6.453, 21.696], [3.475, 4.705, 23.503], [5.142, 8.562, 19.737], [8.982, 1.049, 15.958], [5.376, 8.184, 13.085], [5.129, 4.628, 19.878], [0.525, 0.208, 17.329], [5.577, 5.824, 14.45], [2.581, 9.991, 12.871], [3.567, 4.947, 14.554], [8.983, 6.056, 11.687], [5.722, 7.711, 11.215], [5.0, 10.22, 12.926], [0.289, 8.071, 13.416], [5.275, 6.025, 17.731], [2.416, 5.041, 12.717], [3.922, 4.762, 18.25], [8.816, 7.711, 17.322], [2.009, 8.474, 13.899], [2.229, 0.184, 16.555], [5.235, 8.147, 15.76], [5.41, 1.514, 12.506]]}, "structure_after_r2SCAN": {"cell_angstrom": [10.5, 10.5, 29.0], "elements": "Si Si Si O O Si O Si O O O O O Si O Si O Si O O O Si O O Si O O O O O Si Si Si O Si Si O Si O O O O Si O Si O O O O O Si Si O O O Si Si O O O Si O O Si O O O O O O O O Hf O O O Hf O O O O O O O O O O O Hf Hf O O O O Hf O Hf Hf Hf Hf Hf O O O O Hf O Hf O Hf Hf O O O O Hf O O Hf O Hf Hf Hf O O Hf Hf O Hf Hf O O O O Hf O O O O O O O O O O O O O O O Mg Mg Mg Mg O O O Ta Mg Ta Mg O O", "tags": "1000001001111010101000100000111111001100000110100011111111101111011010001222122122122221111112211121212112121222112111222112211122122121112212211111111111111111111", "positions_angstrom": [[5.41, 2.908, 12.902], [4.351, 6.326, 9.075], [2.448, 8.462, 8.226], [2.838, 4.144, 6.386], [7.627, 9.33, 5.528], [5.653, 1.527, 7.976], [5.141, 0.79, 9.262], [7.677, 0.293, 6.223], [6.146, 0.677, 6.656], [1.011, 3.914, 14.764], [3.325, 6.942, 14.162], [2.454, 4.65, 10.169], [6.799, 3.704, 13.181], [7.079, 5.138, 6.329], [4.427, 3.052, 14.251], [1.261, 4.443, 6.636], [9.444, 4.717, 13.045], [0.442, 7.311, 6.577], [4.766, 9.317, 10.889], [1.574, 8.473, 6.843], [0.241, 3.421, 5.835], [9.214, 2.897, 6.151], [8.062, 6.895, 13.224], [8.537, 1.519, 5.492], [8.112, 7.9, 6.159], [5.745, 7.101, 8.917], [7.882, 7.853, 7.78], [10.353, 6.924, 8.028], [0.14, 3.665, 10.811], [9.532, 8.692, 9.979], [0.073, 7.571, 9.495], [9.494, 10.136, 10.812], [4.992, 7.234, 14.332], [0.135, 6.147, 10.348], [7.291, 6.694, 8.769], [4.309, 4.074, 7.065], [4.808, 0.012, 14.89], [5.894, 9.548, 15.675], [3.362, 9.729, 8.574], [4.557, 2.524, 7.377], [8.149, 4.062, 5.767], [8.451, 0.153, 7.641], [8.473, 1.536, 8.509], [8.645, 9.798, 12.14], [4.042, 10.362, 9.93], [7.405, 5.312, 7.92], [1.519, 8.265, 9.541], [3.285, 7.091, 8.141], [7.002, 2.208, 8.579], [9.685, 7.836, 5.724], [7.998, 2.232, 16.085], [1.662, 3.376, 16.123], [7.694, 6.636, 10.319], [4.635, 3.882, 11.746], [1.829, 9.013, 15.377], [9.555, 10.226, 16.645], [1.837, 0.562, 11.854], [8.976, 0.922, 9.944], [8.645, 3.602, 15.463], [4.376, 4.826, 8.499], [3.453, 4.874, 11.401], [4.203, 6.271, 10.741], [1.428, 1.872, 12.677], [0.877, 4.656, 9.837], [0.984, 4.418, 8.256], [2.929, 0.778, 10.683], [0.523, 10.407, 11.212], [9.368, 2.627, 7.749], [6.56, 1.888, 15.535], [7.318, 6.586, 5.594], [1.026, 5.926, 5.998], [5.529, 4.662, 6.139], [3.636, 10.078, 19.071], [3.742, 6.401, 21.529], [6.229, 1.155, 23.288], [3.742, 9.901, 21.531], [6.477, 2.656, 19.168], [6.271, 6.402, 21.331], [1.024, 6.397, 21.352], [2.093, 8.74, 18.798], [6.228, 4.653, 23.286], [3.429, 1.148, 23.349], [3.883, 0.266, 17.26], [8.668, 8.149, 23.352], [0.983, 4.648, 23.308], [6.229, 8.158, 23.281], [8.998, 2.894, 21.537], [8.022, 2.719, 17.638], [6.908, 9.73, 19.115], [8.725, 8.657, 13.786], [8.146, 5.974, 16.145], [2.82, 3.33, 18.883], [6.375, 9.924, 17.169], [6.27, 9.908, 21.327], [2.28, 6.399, 22.932], [7.64, 4.84, 18.884], [0.916, 6.53, 19.217], [9.042, 4.645, 17.42], [10.116, 1.146, 21.832], [0.479, 9.949, 19.189], [7.521, 9.9, 22.916], [2.722, 6.018, 18.657], [1.025, 9.9, 21.351], [7.13, 9.432, 14.618], [2.951, 4.428, 16.313], [2.28, 2.897, 22.931], [7.578, 7.779, 18.783], [10.113, 4.646, 21.834], [7.507, 1.057, 19.485], [7.521, 6.399, 22.918], [2.28, 9.899, 22.932], [8.998, 9.897, 21.535], [10.262, 8.116, 19.781], [2.09, 0.832, 19.318], [6.273, 2.898, 21.329], [1.035, 2.711, 19.277], [2.426, 1.969, 15.909], [5.002, 1.044, 19.681], [7.521, 2.896, 22.918], [3.428, 8.149, 23.348], [4.86, 4.651, 21.812], [0.679, 3.73, 12.847], [6.311, 6.344, 19.163], [1.026, 2.893, 21.35], [3.744, 2.9, 21.533], [7.731, 5.072, 14.285], [4.61, 1.831, 15.976], [0.5, 3.384, 17.282], [4.859, 8.152, 21.81], [4.861, 1.151, 21.812], [5.152, 2.987, 17.56], [0.984, 8.15, 23.309], [8.667, 4.646, 23.35], [10.226, 6.318, 17.641], [10.114, 8.149, 21.834], [0.06, 4.616, 19.641], [10.184, 1.25, 19.758], [8.957, 9.719, 18.067], [0.985, 1.15, 23.309], [8.671, 1.145, 23.35], [9.489, 8.882, 15.704], [8.998, 6.398, 21.54], [3.427, 4.65, 23.347], [5.113, 8.471, 19.593], [8.981, 0.971, 15.81], [5.36, 8.101, 13.029], [5.083, 4.583, 19.724], [0.524, 0.113, 17.175], [5.582, 5.742, 14.384], [2.546, 9.882, 12.808], [3.627, 4.855, 14.466], [8.983, 5.994, 11.65], [5.782, 7.655, 11.19], [5.078, 10.147, 12.865], [0.264, 7.953, 13.286], [5.25, 5.945, 17.561], [2.432, 4.924, 12.675], [3.9, 4.686, 18.102], [8.804, 7.641, 17.232], [1.991, 8.33, 13.781], [2.209, 0.096, 16.362], [5.201, 8.068, 15.692], [5.472, 1.427, 12.381]]}, "run_times": ["melt and quench of 2 cells with the learned potential PET-MAD, 64 runs (163 atoms): 2,509 to 5,820 s each on 4 vCPUs (AMD EPYC, Intel Xeon).", "r²SCAN relaxation, 128 runs (163 atoms): 96 to 949 s each on 16 vCPUs (AMD EPYC, Intel Xeon).", "HSE06 single point, 4 runs (163 atoms): 372 to 1,101 s each on 16 vCPUs (AMD EPYC, Intel Xeon)."]}